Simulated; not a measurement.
{"formula": "HgInVCl6", "space_group": "C2", "property": "relaxed structure and formation energy", "method": {"name": "r²SCAN+U+rVV10 (U = 1 eV on V)", "program": "our DFT code", "known_error": "On oxides and halides with a U in our tests, it missed measured formation enthalpies by 0.03 eV per atom and volumes by 2% on average. Its competing phases and elements may have used any of our builds. Put on one zero, their energies agreed within 0.13 meV per atom in nine of ten, but about one magnetic run in fifty ended in another state."}, "notes": ["The values with spin–orbit coupling rest on a further run, with no atom moved and the spins started along c. All the others leave it out. In our tests on six compounds, our DFT code and VASP differed by 0.01 eV per atom on average in the coupling's effect on the formation energy.", "The hull is built from a list of measured and predicted phases of these elements, in the same method. Most of those were relaxed by a learned potential and then loosely by DFT, which in a few left the potential's cell as it was.", "The energies of the metals with a U, and of O₂, F₂ and Cl₂, each have a shift that is fitted to measured formation enthalpies.", "A label such as Cl1 counts that element's sites, in the structure's order.", "Our list of phases has no other structure of this formula, so none was compared.", "Its gap is called direct or indirect in the zone of the magnetic cell, which is twice as large as the crystal's primitive cell and folds its bands.", "In our tests on five chlorides and bromides, the gap in r²SCAN with a U was up to 1.5 eV too narrow.", "r²SCAN+U+rVV10 can choose the wrong magnetic order, or give one to a crystal that really has none.", "With a U, an order of the d orbitals can distort a crystal far more than it really does."], "caution": "Some of these results are doubtful; see the notes after them.", "values": {"formation_energy_eV_per_atom": -1.189, "energy_above_hull_meV_per_atom": 116, "band_gap_eV": 0.62, "gap_is_direct": false, "least_direct_gap_eV": 0.67, "density_g_per_cm3": 3.37, "volume_Å3_per_atom": 31.69, "magnetic_order": "antiferromagnetic", "kind_of_order_is_decided_in_this_method": false, "net_moment_μB_per_formula_unit": 0.0, "formation_energy_with_spin_orbit_eV_per_atom": -1.178, "band_gap_with_spin_orbit_eV": 0.63, "dimensions_of_bonding": 3, "is_polar": true, "nearest_neighbours_Å": {"V–Cl": 2.38, "In–Cl": 2.51, "Hg–Cl": 3.55}, "neighbours": {"Hg": "6 Cl (2 at 3.55, 2 at 3.57 and 2 at 3.59 Å)", "In": "6 Cl (2 at 2.51, 2 at 2.52 and 2 at 2.54 Å) [InCl₆ octahedron, angles 82 to 95°]", "V": "6 Cl (2 at 2.38 and 4 at 2.41 Å) [VCl₆ octahedron, angles 87 to 95°]", "Cl1": "1 V at 2.41 Å, 1 In at 2.52 Å (V–Cl–In 95°) and 1 Hg at 3.55 Å", "Cl2": "1 V at 2.38 Å, 1 In at 2.54 Å (V–Cl–In 95°) and 1 Hg at 3.59 Å", "Cl3": "1 V at 2.41 Å, 1 In at 2.51 Å (V–Cl–In 95°) and 1 Hg at 3.57 Å"}, "shortest_distances_of_other_pairs_Å": {"In–V": 3.62}, "lowest_mixture_of_other_formulas": [{"formula": "InCl3", "space_group": "C2/m", "share_of_atoms": 0.444, "formation_energy_eV_per_atom": -1.377, "structure_is_by_analogy": true}, {"formula": "VCl2", "space_group": "P-3m1", "share_of_atoms": 0.333, "formation_energy_eV_per_atom": -1.623, "structure_is_from": "the Materials Project"}, {"formula": "HgCl", "space_group": "I4/mmm", "share_of_atoms": 0.222, "formation_energy_eV_per_atom": -0.682, "structure_is_from": "the Materials Project"}], "energy_above_that_mixture_meV_per_atom": 116}, "structure": {"cell": {"a": 6.295, "b": 10.856, "c": 8.347, "beta": 90.68}, "sites": [["Hg", "2a", 0, 0, 0], ["In", "2b", 0, 0.3317, 0.5], ["V", "2b", 0, 0.6671, 0.5], ["Cl", "4c", 0.1368, 0.5065, 0.6708], ["Cl", "4c", 0.1685, 0.8145, 0.6692], ["Cl", "4c", 0.1906, 0.1729, 0.6672]], "relaxed_in": "r²SCAN+U+rVV10 (U = 1 eV on V)", "before_relaxation": {"source": "a calculated one from the Alexandria database", "space_group": "P312", "cell": {"a": 6.404, "c": 9.164}, "sites": [["Hg", "1a", 0, 0, 0], ["In", "1d", "1/3", "2/3", 0.5], ["V", "1f", "2/3", "1/3", 0.5], ["Cl", "6l", 0.3739, 0.0205, 0.3474]]}}, "notes_on_the_results": {"notes": ["DFT reaches this structure both by itself and after a learned potential has taken the relaxation's first steps. No distortion of lower symmetry was looked for, except any that an order of spins or orbitals brings, so the crystal may be unstable against one.", "The lowest orders that were compared lie within 1 meV per magnetic atom of each other, so in this method the crystal would order only below about 10 K, if at all, unless other pairs of spins couple more strongly.", "The crystal's relaxation began in space group P312 with 9 atoms in the primitive cell, and didn't keep that symmetry.", "Through its 6 Cl, Hg shares corners with 6 In and 6 V. Through its 6 Cl, In shares edges with 3 V, and corners with 6 Hg. Through its 6 Cl, V shares edges with 3 In, and corners with 6 Hg.", "The formation energy is relative to solid Hg, fcc In, V's fitted energy and Cl₂'s fitted energy.", "The magnetic order is undecided, since the lowest states are too close to rank with confidence.", "The gap depends on the order: in r²SCAN+U+rVV10 and on the same k-points, another state, with a net moment of 2.0 μB per formula unit, has a gap that is 0.11 eV narrower.", "Occupations of the d shells' natural orbitals, out of 1 for each spin, with U = 1 eV on V: V, majority 0.99 × 2, 0.30, 0.28, 0.15 and minority 0.24, 0.23, 0.09, 0.06 × 2.", "The electrons with a U may settle in several states, and this is the lowest that a search found in this cell. The orbitals with a U have less symmetry than the starting structure, and the atoms were free to follow."]}, "run_times": {"relaxation_and_ground_state": ["The learned potential PET-OMat, first guess at the structure, which DFT may not use (9 atoms): 8 s on 4 vCPUs (AMD EPYC).", "Our DFT code, r²SCAN+U+rVV10 single point, 2 runs (9 atoms, 24 k-points, spin-polarised): 59 to 60 s each on 4 vCPUs (Intel Xeon).", "Our DFT code, r²SCAN+U+rVV10 search for the lowest filling of the orbitals, 5 runs (spin-polarised, light settings): from 63 s (18 atoms, 6 k-points) to 4.5 min (9 atoms, 12 k-points) on 4 vCPUs, summing to 14 min.", "Our DFT code, r²SCAN+U+rVV10 single point, 18 runs (9 atoms): from 16 s (24 k-points, spin-polarised) to 52 s (100 k-points, spin-polarised, light settings) on 4 vCPUs, summing to 9.5 min.", "Our DFT code, r²SCAN+U+rVV10 single point, 17 runs (spin-polarised): from 8 s (18 atoms, 12 k-points, light settings) to 51 s (9 atoms, 192 k-points) on 16 vCPUs, summing to 7.0 min.", "Our DFT code, r²SCAN+U+rVV10 relaxation, 10 runs (spin-polarised): from 17 s (9 atoms, 45 k-points, 2 steps) to 1.7 min (18 atoms, 90 k-points, 2 steps) on 16 vCPUs, summing to 7.1 min.", "Our DFT code, r²SCAN+U+rVV10 relaxation (9 atoms, 24 k-points, spin-polarised, 6 steps): 65 s on 4 vCPUs (Intel Xeon).", "Our DFT code, r²SCAN+U+rVV10 single point with band energies, 3 runs (18 atoms, spin-polarised): from 37 s (24 k-points, bands at 15 k-points) to 2.1 min (90 k-points, bands at 148 k-points) on 16 vCPUs, summing to 3.4 min.", "Our DFT code, r²SCAN+U+rVV10+SOC single point with band energies (18 atoms, 24 k-points, bands at 15 k-points): 1.9 min on 16 vCPUs (Intel Xeon).", "Together these used 7.0 vCPU-hours."]}}